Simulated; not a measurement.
{"formula": "Ga2SnO4", "space_group": "Ama2", "property": "electronic permittivity and Born charges", "method": {"name": "HSE06 perturbation theory, with the ions held, on the structure from r²SCAN", "program": "dft", "known_error": "In our tests of HSE06 on 19 crystals without moments, the electronic permittivity was typically 2% from the measured one, and at worst 35% too low."}, "notes": ["The indices and the reflectance, at normal incidence, hold well below the gap and above the vibrations, and the polarisability is by Clausius and Mossotti's relation. A single permittivity is a mean over directions, and the single index and the reflectance follow from the mean electronic permittivity. The principal indices are listed lowest first, and the birefringence is their spread.", "Tensors have x along a and y in the plane of a and b, and a Born tensor is that of the atom at its site's listed position, with a row for each direction of the field. An element's sites are numbered in the structure's order.", "The structure's stability wasn't tested in HSE06.", "The values leave out spin–orbit coupling.", "The remaining notes are on the crystal's structure and ground state.", "The gap in r²SCAN is typically 20 to 30% too narrow, by our tests."], "structure": {"cell": {"a": 8.456, "b": 9.568, "c": 5.162}, "sites": [["Ga", "8c", 0.0514, 0.1704, 0], ["Sn", "4b", 0.25, 0.0469, 0.4752], ["O", "4a", 0, 0, 0.1324], ["O", "4b", 0.25, 0.1855, 0.158], ["O", "8c", 0.07, 0.1895, 0.647]], "relaxed_in": "r²SCAN", "starting_structure": "a calculated one, made by putting other elements into a structure from the Materials Project or the Crystallography Open Database and relaxing it with the learned potential PET-OMat"}, "values": {"electronic_permittivity": 3.74, "refractive_index": 1.93, "principal_refractive_indices": [1.893, 1.937, 1.971], "birefringence": 0.078, "reflectance_below_the_gap": 0.101, "electronic_polarisability_Å3_per_formula_unit": 11.9, "electronic_permittivity_tensor": [[3.75, 0, 0], [0, 3.58, 0], [0, 0, 3.88]], "born_charges_e": [{"site": "Ga", "mean": 2.92, "tensor": [[2.74, -0.06, -0.09], [-0.08, 2.96, -0.11], [0.05, -0.04, 3.05]]}, {"site": "Sn", "mean": 2.85, "tensor": [[3.33, 0, 0], [0, 2.51, 0.27], [0, 0.14, 2.7]]}, {"site": "O1", "mean": -2.19, "tensor": [[-2.06, -0.49, 0], [-0.76, -2.47, 0], [0, 0, -2.02]]}, {"site": "O2", "mean": -2.17, "tensor": [[-2.53, 0, 0], [0, -1.7, 0.54], [0, 0.77, -2.29]]}, {"site": "O3", "mean": -2.16, "tensor": [[-2.11, 1.01, 0.11], [0.74, -2.13, 0.08], [0.28, -0.23, -2.24]]}]}, "ground_state": {"method": "r²SCAN", "program": "dft", "energy_above_hull_meV_per_atom": 69, "magnetic_order": "none"}, "run_times": {"this_property": ["HSE06 single point (14 atoms, 18 k-points): 15 s on 16 vCPUs (AMD EPYC).", "HSE06 DFPT permittivity and Born charges with their ground state (14 atoms, 18 k-points, further k-points of its own for the field's response): 55 s on 16 vCPUs (AMD EPYC).", "Together these used 19 vCPU-minutes."]}}